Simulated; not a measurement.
{"formula": "TmAu2", "space_group": "I4/mmm", "property": "optical response and colour of a metal", "method": {"name": "r²SCAN", "program": "our DFT code", "known_error": "In our tests on 21 metals, its reflectance near 633 nm missed the measured one by 4 percentage points in the median, but by 19 to 28 in copper, TiN and AuAl₂, and in an earlier test by 38 in VN."}, "notes": ["The spectrum is that of independent particles, without local fields or spin–orbit coupling. The free electrons' damping isn't calculated, but taken as 0.1 eV. The transitions between bands are smeared by 0.1 eV, and their lifetimes, which would smooth peaks and dips, are left out.", "A reflectance is a flat surface's at normal incidence, and the colour is that of its mirror reflection in daylight. They and ε are means over polarisations. The film is free-standing and has that mean ε, and the sunlight is AM1.5G. The sphere is far smaller than the wavelength, and a value for a range is a mean over photon energy. The dip is the lowest clear local minimum from 390 to 750 nm, and its place is only rough.", "r²SCAN puts the filled d bands of Au too high, so any transitions from them begin too low, in a true metal by some tenths of an eV. The 4f electrons of Tm are held in the core, so every transition from or to them is missing.", "The lowest plasmon is taken as the first energy at which ε₁ rises through zero with an ε₂ under 2, or under 5 if that zero is sharp. The strongest peak of energy loss can lie far higher. Over 8 eV ε₁ often grazes zero, so the plasmon can be many eV wide, and another zero could have counted. Its energy hasn't been tested against measurement.", "The remaining notes are on the crystal's structure and ground state.", "Tm is calculated as trivalent, with its 4f electrons held in the core, so their moment and levels are left out. Its PAW file is pslibrary's, regenerated with an added f projector that was set by agreement with VASP.", "The ground state's values with spin–orbit coupling are our DFT code's without it, plus the changes that VASP finds in r²SCAN, since our DFT code can't add it with our PAW files that hold 4f electrons in the core."], "values": {"unscreened_plasma_energy_of_free_electrons_eV": 5.18, "least_unscreened_plasma_energy_over_polarisations_eV": 5.13, "polarisation_of_plasmon_and_onset": "none, as they are those of the mean ε", "lowest_plasmon_eV": 11.28, "interband_onset_eV": null, "reflectance_percent": {"450 nm": 39, "550 nm": 60, "633 nm": 55, "650 nm": 54}, "permittivity_at_633_nm": {"ε1": 4.7, "ε2": 25}, "dip_in_reflectance": {"wavelength_nm": 430, "reflectance_percent": 37}, "interband_ε2": {"0.5 eV": 8.4, "0.75 eV": 9.2, "1 eV": 9.1, "1.25 eV": 11, "1.5 eV": 15, "2 eV": 25, "3 eV": 10, "5 eV": 8.5}, "colour_CIELAB": {"L*": 80, "a*": -8, "b*": 17, "C*": 19}, "sunlight_absorbed_by_an_opaque_piece_percent": 47, "daylight_through_a_10_nm_film_percent": 23, "width_of_hyperbolic_range_eV": 0.0, "absorption_of_a_small_sphere_in_water_um2_per_um3": {"400 to 700 nm": 18, "700 to 1350 nm": 7.1}, "mean_interband_ε2_from_800_to_2500_nm": 10}, "structure": {"cell": {"a": 3.67, "c": 8.91}, "sites": [["Tm", "2a", 0, 0, 0], ["Au", "4e", 0, 0, 0.3356]], "relaxed_in": "r²SCAN", "starting_structure": "a measured one from the Crystallography Open Database"}, "ground_state": {"method": "r²SCAN", "program": "our DFT code", "energy_above_hull_meV_per_atom": 0, "magnetic_order_without_4f_moments": "none"}, "notes_on_the_results": {"notes": ["The free electrons' plasma energy is 5.18 eV (5.1 across c and 5.3 along c). The mean ε₁ first rises through zero at 1.13 eV, but with an ε₂ of 11 that is too damped to count as a plasmon. The lowest zero that is sharp, or has little loss, is the plasmon at 11.28 eV.", "Up to 8 eV, the mean ε₂ of the transitions between bands has local peaks of 25 at 2.0 eV, 12 at 3.3 eV and 9.1 at 6.4 eV. It is already over 1 at 0.3 eV, the lowest energy that is looked at, so no onset is given. A clear window, in which it stays under 1 just above the plasmon, is looked for only where the plasmon lies under 5 eV.", "At 633 nm, depending on the polarisation, it reflects 56% across c and 54% along c, a contrast of 2 points.", "Between 0.5 and 5 eV, a small sphere of it in water absorbs with its most prominent peak at 2.67 eV, where its cross-section for each volume is 30 μm² per μm³ and ε is −2.1 + 9.1i for the polarisation that absorbs most. By 5 eV that cross-section has risen further, to 54. The sphere's plasmon needs ε₁ near −3.5 and a small ε₂.", "From 3.35 eV to 3.89 eV, ε₁ is negative for one polarisation and positive for another, and that is the widest of several such stretches. But to count as hyperbolic it has to be larger in size than ε₂ in both, and no such range is 0.05 eV wide. Within that stretch it comes nearest at 3.64 eV, where ε is 1.3 + 9.1i across c and −2.3 + 9.0i along c."]}, "run_times": {"this_property": ["Our DFT code, r²SCAN single point with independent-particle optics (3 atoms, 972 k-points, 23 empty bands): 6.2 min on 4 vCPUs (AMD EPYC)."]}}